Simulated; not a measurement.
{"formula": "RbZr2(PO4)3", "space_group": "R-3c", "property": "point defect", "of": {"defect": "O vacancy", "site": ["O", "36f", 0.0262, 0.2017, 0.9004]}, "method": {"name": "HSE06 supercell at one k-point, with the atoms held where r²SCAN left them after a search in PBEsol, and corrected for its size", "program": "VASP 6.6.1, with our DFT code for the band gap and the permittivities, and pydefect 0.10.1 for the correction", "known_error": "Seven anion vacancies' levels were 0.5 eV from measured ones on average."}, "notes": ["Charges from +2 to −2 were calculated, in a supercell of 108 atoms whose images lie 9.6 Å apart. There, at one mean-value k-point, away from Γ, VASP relaxed twelve defect structures with PBEsol, and then, with r²SCAN, the best at each charge that the defect held. A relaxation stops, often at its first step in the second functional, once it is predicted to gain under 4 meV more in the first or 8 meV in the second, and that gain is counted. One that runs out of steps may have up to 50 meV left. The size correction (after Kumagai and Oba) uses a static permittivity of 9.5 to 9.7 by axis. Of two sites it is on the one that is lowest at a charge of +2, by 1.28 eV in PBEsol. Its other charges were started only there, and on another site its levels may differ.", "Only the nearest neighbours are listed, so longer bonds may be left out.", "The remaining notes are on the crystal's structure and ground state.", "The gap in r²SCAN is typically 20 to 30% too narrow, by our tests."], "caution": "Some of these results are doubtful; see the notes after them.", "values": {"host_band_gap_eV": 6.33, "stable_charges": [2, 0, -1], "transition_levels": [{"charges": "+2/0", "above_valence_band_eV": 3.08, "below_conduction_band_eV": 3.25}, {"charges": "0/-1", "above_valence_band_eV": 5.65, "below_conduction_band_eV": 0.67}]}, "structure": {"cell": {"a": 8.707, "c": 24.529}, "sites": [["Rb", "6b", 0, 0, 0], ["Zr", "12c", 0, 0, 0.1511], ["P", "18e", 0.2848, 0, 0.25], ["O", "36f", 0.0262, 0.2017, 0.9004], ["O", "36f", 0.0548, 0.2143, 0.2009]], "relaxed_in": "r²SCAN", "starting_structure": "a calculated one from the Materials Cloud three-dimensional crystals database, as copied in the data set Massive Atomic Diversity"}, "ground_state": {"method": "r²SCAN", "program": "our DFT code", "energy_above_hull_meV_per_atom": 0, "magnetic_order": "none"}, "notes_on_the_results": {"notes": ["VASP then ran HSE06 on five of the defect's structures and on the perfect cell, with the atoms held. Those are the states that were stable in r²SCAN or might become so, and the hybrid hasn't tested any other charge. The valence-band top is the perfect cell's highest level, moved by r²SCAN's step from its k-point to the true top, and the gap of 6.3 eV is HSE06's by our DFT code.", "As the Fermi level rises through the gap, the defect's charge goes from +2 to 0, then −1. (+2/0) lies 3.08 eV above the valence-band top and 3.25 eV below the conduction-band bottom. It takes more than one electron at once (negative U), and there the charge +1 lies 0.52 eV higher. (0/−1) lies 5.65 eV above the valence-band top and 0.67 eV below the conduction-band bottom.", "Counting from the valence-band top, the study from r²SCAN's energies, in the same gap, has (+2/0) at 3.03 eV; (0/−1) at 5.64 eV; (−1/−2) at 6.27 eV.", "At a charge of +2, one P atom nearby moves 1.1 Å away from the site, and then has 4 O at 1.49 to 1.69 Å. At a charge of 0, its nearest P (at first 1.53 Å away) moves about 0.25 Å inwards. At a charge of −1, with one unpaired electron and 90% of the atoms' spin on one Zr, its nearest P (at first 1.53 Å away) moves about 0.3 Å inwards.", "In the study in r²SCAN, the last electron at a charge of −1 is bound hardly more deeply, if at all, than one that traps itself in the perfect crystal, which gains 0.84 eV with its self-interaction avoided. So it may belong or pass to the host, and that charge may not be stable. HSE06 often makes so wide a gap too narrow, by a few tenths of an eV or, in the widest, by over 2 eV, so levels may lie further from one edge or both than is given, and one just inside the true gap may be missed."]}, "run_times": {"this_property": ["Our DFT code, r²SCAN single point (36 atoms, 25 k-points): 17 s on 4 vCPUs (Intel Xeon).", "Our DFT code, HSE06 single point with band energies (36 atoms, 16 k-points, bands at 2 k-points): 89 s on 16 vCPUs (AMD EPYC).", "Our DFT code, r²SCAN single point with band energies (36 atoms, 50 k-points, bands at 4 k-points): 13 s on 16 vCPUs (Intel Xeon).", "Our DFT code, r²SCAN DFPT Γ-point phonons, permittivity and Born charges with their ground state (36 atoms, 25 k-points, further k-points of its own for the field's response): 81 s on 16 vCPUs (AMD EPYC).", "pydefect, finite-size charge corrections, 18 runs: 2 to 3 s each on 4 vCPUs, summing to 40 s.", "Its runs, timed or not, include those on the perfect crystal, and the semilocal search for the defect's structures."]}}